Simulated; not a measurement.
{"formula": "Na4CeNp3S8", "space_group": "R-3m", "property": "electric field gradients and quadrupole couplings", "method": {"name": "r²SCAN", "program": "dft", "known_error": "In our tests on 74 crystals, none a known magnet or with a U, 83 quadrupole couplings lay typically 10% from the measured ones, but small ones can be far off, and in four salts with nearly degenerate d orbitals Fe's Mössbauer splittings were mostly 1.6 to 3 times too large."}, "notes": ["The gradients are for atoms at rest. Vzz is the tensor's principal value of largest size. A coupling is the size of eQVzz/h, for the isotope's tabulated quadrupole moment Q (Stone, IAEA, INDC(NDS)-0833, 2021). A site's number counts its element's sites in the structure's order.", "Spin–orbit coupling is left out, which can move the gradients at and beside Ce and Np. In our tests it moved some heavy elements' by next to nothing, and Bi's in Bi₂Se₃ by over half.", "The gradients are those of the magnetic state, whose order, uneven filling of the orbitals or slight distortion can give a site a gradient or an asymmetry that the structure's symmetry forbids. Where it makes a site's atoms differ, the largest is given. An NQR line leaves out the hyperfine field of that order, which would split it.", "The remaining notes are on the crystal's structure and ground state.", "r²SCAN leaves the 4f electron of trivalent Ce at the Fermi level, which can make an insulator a metal. A partly filled 4f shell has several states in r²SCAN, and a calculation can end in one that is up to 0.1 eV per atom above the lowest.", "A partly filled 5f shell has several states in r²SCAN, and a calculation can end in one that is up to 0.1 eV per atom above the lowest, with another gap and another ranking of the magnetic orders.", "The ground state's moments on neptunium are the spins alone, without the orbital moments that spin–orbit coupling brings. The real moments on neptunium, and their order, may be quite different, or they may vanish.", "r²SCAN puts the filled 5f levels of neptunium too high and the empty ones too low, so the real gap may be much wider than r²SCAN's.", "With spin–orbit coupling a gap in r²SCAN is usually too narrow, so it needn't be nearer the real one than the gap without.", "r²SCAN can choose the wrong magnetic order, or give one to a crystal that really has none."], "structure": {"cell": {"a": 8.243, "c": 19.806}, "sites": [["Na", "3a", 0, 0, 0], ["Na", "9e", 0.5, 0, 0], ["Ce", "3b", 0, 0, 0.5], ["Np", "9d", 0.5, 0, 0.5], ["S", "6c", 0, 0, 0.2437], ["S", "18h", 0.1651, 0.8349, 0.0888]], "relaxed_in": "r²SCAN", "starting_structure": "a calculated one from the Alexandria database"}, "values": {"sites": {"Na1": {"Vzz_1e21_V_per_m2": -0.046, "asymmetry": 0.0, "Vzz_axis": "along c", "isotope": "23Na", "quadrupole_coupling_size_MHz": 0.116, "highest_NQR_line_MHz": 0.058}, "Na2": {"Vzz_1e21_V_per_m2": -0.056, "asymmetry": 0.59, "Vzz_axis": "at 49° to its shortest bond (to S)", "isotope": "23Na", "quadrupole_coupling_size_MHz": 0.14, "highest_NQR_line_MHz": 0.074}, "Ce": {"Vzz_1e21_V_per_m2": null}, "Np": {"Vzz_1e21_V_per_m2": null}, "S1": {"Vzz_1e21_V_per_m2": 0.45, "asymmetry": 0.0, "isotope": "33S", "quadrupole_coupling_size_MHz": 0.748, "highest_NQR_line_MHz": 0.374}, "S2": {"Vzz_1e21_V_per_m2": -0.58, "asymmetry": 0.72, "isotope": "33S", "quadrupole_coupling_size_MHz": 0.973, "highest_NQR_line_MHz": 0.526}}}, "ground_state": {"method": "r²SCAN", "program": "dft", "energy_above_hull_meV_per_atom": 0, "magnetic_order": "ferromagnetic"}, "notes_on_the_results": {"notes": ["In 10²¹ V/m², Vzz comes out as +3.84 (asymmetry 0.00) at Ce and +14.4 (asymmetry 0.03) at Np. That isn't given as a value, since the f shell may be partly filled, and this calculation can't be relied on for which of its orbitals are filled."]}, "run_times": {"this_property": ["r²SCAN single point with electric field gradients (16 atoms, 8×8×8 k-mesh, spin-polarised): 11 min on 16 vCPUs (Intel Xeon)."]}}